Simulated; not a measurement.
{"formula": "Sr2TaN3", "space_group": "Cmc2_1", "property": "Seebeck coefficient against doping and temperature", "of": {"carriers": "electrons"}, "method": {"name": "Boltzmann equation at a constant relaxation time, on HSE06's bands with spin–orbit coupling, as our own script fitted them to its levels and r²SCAN's", "program": "The DFT code and BoltzTraP2 26.3.1", "known_error": "In our only tests with gaps over 1 eV in r²SCAN, on three oxides and TiCoSb, whose gaps reach 2.2 eV, it fell short of all 14 measured coefficients, typically by a third."}, "notes": ["BoltzTraP2 interpolated the bands from 117 k-points that symmetry leaves distinct, and misses further points near the edges by about 1 meV.", "Each mass is that of one parabolic band with as many electrons and the same conductivity or Seebeck coefficient.", "The values without an axis are for grains of all orientations side by side.", "While one sign of carrier conducts, the coefficient depends on how the relaxation time changes with energy, and not on its length. The second set of values has scattering in proportion to the density of states, which in doped crystals missed measurements by more, nearly always falling short, and sometimes had the wrong sign.", "Doping only moves the Fermi level in the static crystal's bands, which is crude at 10²¹ per cm³. Phonon drag and polarons are left out, and whether the crystal can be so doped or so heated isn't calculated.", "The remaining notes are on the crystal's structure and ground state.", "The gap in r²SCAN is typically 20 to 30% too narrow, by our tests."], "values": {"net_doping_per_cm3": [1e+18, 1e+19, 1e+20, 1e+21], "seebeck_coefficient_microvolt_per_K": {"300 K": [-408, -217, -73, -40], "600 K": [-501, -306, -131, -71], "900 K": [-565, -368, -188, -100]}, "seebeck_coefficient_with_scattering_by_density_of_states_microvolt_per_K": {"300 K": [-359, -172, -47, 41], "600 K": [-448, -253, -83, 48], "900 K": [-498, -301, -116, 28]}, "seebeck_coefficient_by_axis_microvolt_per_K": {"a": {"300 K": [-410, -219, -77, -18], "600 K": [-506, -310, -136, -34], "900 K": [-564, -367, -183, -55]}, "b": {"300 K": [-406, -214, -68, -20], "600 K": [-491, -295, -116, -36], "900 K": [-542, -345, -158, -62]}, "c": {"300 K": [-411, -220, -74, -63], "600 K": [-508, -313, -144, -107], "900 K": [-590, -394, -220, -140]}}, "conductivity_over_relaxation_time_1e18_per_ohm_m_s": {"300 K": [0.053, 0.53, 5.0, 27], "600 K": [0.05, 0.5, 4.7, 26], "900 K": [0.045, 0.45, 4.2, 25]}, "conductivity_over_relaxation_time_by_axis_1e18_per_ohm_m_s": {"a": {"300 K": [0.05, 0.5, 4.9, 27], "600 K": [0.049, 0.49, 4.8, 24], "900 K": [0.045, 0.44, 4.2, 21]}, "b": {"300 K": [0.061, 0.61, 5.5, 15], "600 K": [0.056, 0.55, 4.9, 15], "900 K": [0.047, 0.46, 4.0, 15]}, "c": {"300 K": [0.048, 0.47, 4.6, 40], "600 K": [0.046, 0.46, 4.5, 39], "900 K": [0.045, 0.45, 4.4, 39]}}, "fermi_level_above_the_conduction_band_bottom_eV": {"300 K": [-0.06, 0.01, 0.14, 0.45], "600 K": [-0.17, -0.05, 0.12, 0.42], "900 K": [-0.31, -0.13, 0.08, 0.39]}, "conductivity_mass_in_electron_masses": {"300 K": [0.53, 0.53, 0.56, 1.0], "600 K": [0.56, 0.56, 0.59, 1.1], "900 K": [0.62, 0.63, 0.67, 1.1]}, "seebeck_mass_in_electron_masses": {"300 K": [0.52, 0.52, 0.54, 1.3], "600 K": [0.53, 0.53, 0.55, 1.2], "900 K": [0.58, 0.58, 0.62, 1.2]}, "highest_power_factor_over_relaxation_time_1e10_W_per_m_K2_s": {"300 K": 4.4, "600 K": 13, "900 K": 25}, "doping_at_that_power_factor_per_cm3": {"300 K": 1e+21, "600 K": 1e+21, "900 K": 1e+21}, "seebeck_coefficient_at_that_power_factor_microvolt_per_K": {"300 K": -40, "600 K": -71, "900 K": -100}, "with_a_coefficient_of_at_least_100_microvolt_per_K": {"highest_power_factor_over_relaxation_time_1e10_W_per_m_K2_s": {"300 K": 3.0, "600 K": 8.2}, "doping_at_that_power_factor_per_cm3": {"300 K": 4e+19, "600 K": 9e+19}, "seebeck_coefficient_at_that_power_factor_microvolt_per_K": {"300 K": -127, "600 K": -136}}, "gap_of_these_bands_eV": 3.28}, "structure": {"cell": {"a": 11.783, "b": 6.869, "c": 5.579}, "sites": [["Sr", "8b", 0.1612, 0.1703, 0], ["Ta", "4a", 0, 0.345, 0.4732], ["N", "4a", 0, 0.3933, 0.1271], ["N", "8b", 0.1366, 0.198, 0.5318]], "relaxed_in": "r²SCAN", "starting_structure": "a guess, made by putting other elements into another crystal's structure, and relaxing or resizing it with learned potentials"}, "ground_state": {"method": "r²SCAN", "program": "dft", "energy_above_hull_meV_per_atom": 0, "magnetic_order": "none"}, "notes_on_the_results": {"notes": ["The bands are r²SCAN's, corrected by a fit to HSE06's own levels at 38 k-points. Near the edges the fit misses a point that is left out of it by about 6 meV, on average.", "The bands have a gap of 3.28 eV, against a gap of 2.66 eV in r²SCAN with spin–orbit coupling.", "Within 0.3 eV of their bottom, the conduction bands have minima at Γ (one valley).", "The highest power factor is sought among the dopings of 10¹⁷ to 10²¹ per cm³ that give the coefficient the carriers' own sign, and leave the Fermi level within 0.5 eV of the gap. At 300, 600 and 900 K it is still rising at one of those limits. At 300 and 600 K its coefficient is under 100 μV/K in size, so the carriers' own conduction of heat would leave a poor thermoelectric."]}, "run_times": {"this_property": ["r²SCAN+SOC single point with band energies, 6 runs (12 atoms, 48 k-points): from 7 s (bands at 9 k-points) to 36 s (bands at 89 k-points) on 16 vCPUs, summing to 1.7 min.", "Gaussian-process model of a hybrid's correction to the bands, 3 runs: 1 to 2 s each on 4 vCPUs (Intel Xeon), summing to 4 s.", "HSE06+SOC single point with band energies, 2 runs (12 atoms, 3×3×3 k-mesh, light settings): 98 s (bands at 12 k-points) and 2.1 min (bands at 18 k-points) on 16 vCPUs (AMD EPYC).", "BoltzTraP2, band interpolation and Boltzmann transport (12 atoms, 24 bands, 117 irreducible k-points): 6 s on 4 vCPUs (Intel Xeon).", "BoltzTraP2, band interpolation and search for valleys (12 atoms, 24 bands, 117 irreducible k-points): 2 s on 4 vCPUs (Intel Xeon).", "Together these used 89 vCPU-minutes."]}}